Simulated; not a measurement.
{"formula": "NaY3SiS7", "space_group": "P6_3", "property": "spin–orbit splittings at the band edges", "method": {"name": "r²SCAN with spin–orbit coupling", "program": "dft", "known_error": "In our tests on 11 semiconductors with no atom heavier than tellurium, r²SCAN's split-off energies were typically 5% under the measured ones (in Carrier and Wei, arXiv:cond-mat/0403409), while its gaps are usually too narrow, and its spin splittings have had only one test against measurement (Sakano et al., arXiv:1205.3005)."}, "notes": ["The bands, and so the gap, were made self-consistent with spin–orbit coupling, with no atom moved.", "Coordinates of k are in the reciprocal axes of the conventional cell.", "The remaining notes are on the crystal's structure and ground state.", "The gap in r²SCAN is typically 20 to 30% too narrow, by our tests."], "values": {"r²SCAN_gap_without_the_coupling_eV": 2.59, "r²SCAN_gap_with_the_coupling_eV": 2.55, "valence_top_at": "near k = (0, 0, 0.04)", "conduction_bottom_at": "K", "valence_spin_splitting_meV": 26, "valence_spin_splitting_coefficient_α_eV_Å": 0.28, "conduction_spin_splitting_meV": 0}, "structure": {"cell": {"a": 9.945, "c": 5.742}, "sites": [["Na", "2a", 0, 0, 0], ["Y", "6c", 0.1315, 0.3623, 0.2849], ["Si", "2b", "1/3", "2/3", 0.8727], ["S", "2b", "1/3", "2/3", 0.5055], ["S", "6c", 0.0971, 0.2612, 0.7472], ["S", "6c", 0.1087, 0.5853, 0.0223]], "relaxed_in": "r²SCAN", "starting_structure": "a measured one from the Crystallography Open Database"}, "ground_state": {"method": "r²SCAN", "program": "dft", "energy_above_hull_meV_per_atom": 60, "magnetic_order": "none"}, "notes_on_the_results": {"notes": ["Without the coupling, neither edge is a threefold level that lies clear of the other bands, so no split-off energy is given.", "Spins at the valence edge: the band's two branches lie 26 meV apart. The edge lies 0.046 Å⁻¹ from Γ, where time reversal makes them meet, and 7.6 meV higher than the band there. Near Γ they part by 2αk, with a linear coefficient α of 0.28 eV Å along [0 0 1] and next to nothing across it. The spins keep mostly to one axis, along [0 0 1]. Their component along it makes up 100% of their squared length, with each direction of k weighted by its splitting squared. Rashba's pattern makes up 0% of the spins' squared length, with the same weights.", "Spins at the conduction edge: the band's two branches lie within 1 meV of each other. The edge is a valley away from the k-points at which time reversal makes them meet, so it has no linear coefficient."]}, "run_times": {"this_property": ["r²SCAN+SOC single point with band energies (24 atoms, 36 k-points, with a search for the band edges over many further k-points): 94 s on 16 vCPUs (AMD EPYC)."]}}